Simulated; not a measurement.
{"material": "amorphous C₃₅B₃₀N₁₉Si₁₆ at 2.620 g/cm³", "nominal_atomic_percent": {"B": 30.0, "C": 35.0, "N": 19.0, "Si": 16.0}, "how_its_cells_were_made": "Learned potentials (NEPs) cooled 6 melts of about 100 atoms (starting temperature 3800 to 4500 K) at 8.4 to 160 K/ps, at the stated density. Of several coolings of each, the amorphous one of lowest energy was annealed by the learned potential PET-MAD. The amorphous ones were 6 from NEP89. VASP, in r²SCAN+rVV10 without spin, then relaxed each glass's atoms at 0 K. Springs hindered gas molecules from forming while it was hot. The density is an input. So fast a quench leaves far more dangling bonds than a real film has, and the composition may really crystallise or unmix.", "cell": "Number 5 of 6. One cell's values scatter about the glass's.", "atoms_in_the_cell": {"B": 29, "C": 34, "N": 19, "Si": 16}, "structure": {"method": "A learned potential's quench, last relaxed in r²SCAN+rVV10 by our DFT code.", "cubic_cell_side_angstrom": 9.694, "positions_angstrom": {"B": [[7.02, 4.66, 4.41], [8.14, 6.59, 5.18], [8.87, 6.68, 3.18], [5.44, 5.77, 9.06], [1.34, 5.68, 4.87], [5.29, 9.33, 3.97], [5.45, 0.26, 7.53], [0.68, 4.27, 7.71], [1.7, 1.56, 3.88], [0.3, 7.86, 5.64], [7.32, 8.09, 4.76], [5.18, 6.63, 3.71], [7.8, 8.62, 6.87], [7.37, 1.01, 8.49], [0.63, 7.85, 1.34], [5.44, 2.92, 9.14], [4.96, 7.62, 1.75], [8.61, 5.87, 7.37], [8.17, 0.7, 2.27], [4.25, 5.38, 5.13], [2.64, 1.47, 6.2], [2.48, 4.13, 3.39], [8.52, 9.36, 4.53], [6.62, 8.61, 9.37], [6.25, 0.35, 0.6], [0.51, 2.63, 2.65], [2.84, 7.5, 2.58], [4.83, 9.16, 9.6], [5.99, 4.92, 1.14]], "C": [[8.97, 7.81, 4.37], [8.32, 5.5, 4.07], [9.3, 6.63, 1.71], [5.25, 0.79, 6.12], [8.63, 0.9, 3.68], [6.89, 9.56, 1.87], [1.71, 4.09, 0.33], [6.85, 9.29, 7.97], [2.8, 4.81, 4.73], [3.97, 0.93, 5.58], [6.76, 7.13, 0.13], [7.49, 6.75, 6.58], [0.32, 2.17, 5.51], [9.53, 8.75, 6.87], [5.93, 6.53, 1.05], [5.49, 5.11, 4.18], [2.15, 8.89, 2.95], [9.09, 1.87, 1.44], [5.96, 8.67, 2.59], [0.89, 4.21, 3.03], [6.45, 1.76, 9.62], [2.3, 3.9, 5.77], [6.08, 7.87, 3.93], [3.89, 0.27, 4.31], [0.15, 1.69, 4.0], [0.16, 4.88, 4.22], [7.42, 9.4, 5.52], [1.84, 2.51, 5.3], [2.17, 4.55, 7.1], [7.48, 4.33, 0.36], [6.23, 0.51, 5.11], [0.66, 3.69, 9.05], [2.63, 0.31, 3.64], [6.12, 4.33, 9.31]], "N": [[9.14, 4.61, 6.96], [4.29, 6.29, 6.27], [2.02, 6.91, 1.4], [0.35, 8.75, 0.11], [4.35, 0.16, 8.45], [9.23, 6.45, 8.55], [0.99, 9.0, 2.28], [1.95, 1.12, 7.41], [4.11, 8.23, 0.63], [7.41, 3.39, 5.05], [2.24, 1.24, 0.53], [3.95, 5.69, 9.2], [2.16, 7.39, 8.23], [6.28, 2.64, 2.77], [3.45, 3.47, 2.54], [1.4, 6.89, 5.63], [4.02, 2.8, 8.78], [8.67, 1.56, 8.17], [4.05, 6.89, 2.86]], "Si": [[7.23, 2.7, 1.34], [5.79, 6.49, 7.19], [8.28, 6.09, 0.27], [0.2, 0.94, 7.0], [2.25, 2.69, 1.51], [1.05, 5.37, 1.56], [3.08, 4.26, 8.79], [5.13, 3.99, 2.67], [7.02, 1.94, 4.18], [3.08, 1.28, 8.71], [3.04, 7.07, 9.66], [0.75, 0.46, 0.98], [2.6, 6.41, 6.88], [9.03, 3.7, 5.51], [8.95, 2.75, 9.39], [0.47, 7.9, 8.35]]}}, "density": {"method": "It's an input.", "g_per_cm3": 2.62}, "pressure": {"method": "The static pressure at that density, in r²SCAN+rVV10 by our DFT code.", "known_error": "It was within 1.5 GPa of VASP's in 19 films. It depends on the quench, and isn't a prediction of a deposited film's stress.", "gpa": 0.3}, "thermal_conductivity": {"method": "Calculated by the harmonic theory of Allen and Feldman, in r²SCAN+rVV10 without spin, by our plane-wave PAW DFT code. That relaxed the cell's atoms again at its volume, to 0.003 eV/Å, and found its force constants by perturbation theory, at 500 eV and the k-point (¼, ¼, ¼). They were interpolated to 4×4×4 wavevectors, with the long-ranged forces of the Born charges. A mode's diffusivity sums its couplings to the others by the heat flux, and we gave that sum's delta function a Gaussian's standard deviation of 2.2 meV, which is four spacings of the lower half of the modes. The modes have Bose–Einstein statistics, and the structure is frozen at every temperature. Anharmonicity, the long free paths of sound waves, any electrons' heat and a film's interfaces are left out.", "known_error": "It failed its check, and can read far too low. For 17 films of silicon nitride, silicon and carbon at room temperature, it gave a median 0.7 of the measured value, and 0.4 to 1.0 for eight in ten. It told them apart no better than one constant does. Hydrogenated silicon came out at a third of the measured value, and a bulk diamond-like carbon at under a tenth. Three carbon films read 0.8 to 1.5 at room temperature, and 0.4 to 0.9 at 100 K.", "cautions": ["Some of these results are doubtful; see the notes after them."], "at_300_k_w_per_m_k": 1.46, "along_x_y_and_z_at_300_k_w_per_m_k": [1.57, 1.36, 1.44], "by_temperature_w_per_m_k": {"100 K": 0.462, "150 K": 0.79, "200 K": 1.07, "250 K": 1.29, "300 K": 1.46, "400 K": 1.69, "500 K": 1.83, "600 K": 1.92}, "notes_on_the_results": {"cautions": ["In this cell, halving or doubling the Gaussian changes the value at 100 K by 22%."]}}, "dielectric_response": {"method": "Perturbation theory in r²SCAN+rVV10 by our DFT code, on a shifted 2×2×2 mesh, with the ions' part from the harmonic modes at Γ. One soft mode can dominate that part in a cell.", "known_error": "These weren't checked against measurements, and defect levels in a quenched cell's gap can inflate them. In 16 cells the electronic constant was a median 7% above that of a method in VASP, and the static one 11%.", "electronic_dielectric_constant": 9.26, "static_dielectric_constant": 14.8, "mean_born_charges_e": {"B": 1.46, "C": -1.34, "N": -2.63, "Si": 3.33}}, "run_times": ["r²SCAN+rVV10 relaxation, perturbation theory with a field and Allen–Feldman sums in our DFT code (98 atoms): 458 s on 16 vCPUs (AMD EPYC)."]}